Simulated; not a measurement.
{"formula": "MoC", "space_group": "P6_3/mmc", "property": "relaxed structure and ground state", "method": {"name": "MS2", "program": "VASP 6.6.1", "in_general": "The crystal is relaxed with density functional theory in VASP, a plane-wave PAW code, using MS2, a meta-GGA functional, with spin. DFT starts from a learned potential's guess (PET-MAD or PET-OMat) where that lies near the starting structure, and from the starting structure too where the guess goes far. A few collinear magnetic orders are tried wherever a moment survives, and the relaxation keeps the starting symmetry unless such an order lowers it. All this is at 0 K, for perfectly ordered crystals, without zero-point energy, spin–orbit coupling, a Hubbard U or long-range dispersion forces. VASP gives the energies, forces and stresses, and our own optimiser moves the atoms and the cell, with the stress corrected for the finite cutoff. In our tests, runs on one structure settled in states up to 0.17 eV per atom apart, and volumes were up to 8% too small."}, "values": {"volume_Å3_per_atom": 10.35, "density_g_per_cm3": 8.66, "formation_energy_eV_per_atom": 0.149, "band_gap_eV": 0.0, "magnetic_order": "none"}, "structure": {"cell": {"a": 2.992, "c": 10.678}, "sites": [["Mo", "4f", "1/3", "2/3", 0.6203], ["C", "2a", 0, 0, 0], ["C", "2c", "1/3", "2/3", 0.25]], "relaxed_in": "MS2", "starting_structure": "a calculated one from the Materials Project", "before_relaxation": {"space_group": "P6_3/mmc", "cell": {"a": 2.993, "c": 10.93}, "sites": [["Mo", "4f", "1/3", "2/3", 0.6212], ["C", "2a", 0, 0, 0], ["C", "2c", "1/3", "2/3", 0.25]]}}, "notes_on_the_results": {"notes": ["Relaxed MoC: space group P6_3/mmc, 8 atoms in the primitive cell, 10.35 Å³ per atom, 8.66 g/cm³", "Neighbours: Mo has 6 C (3 at 2.15 and 3 at 2.21 Å) and 10 Mo (1 at 2.77, 6 at 2.99 and 3 at 3.10 Å) [MoC₆ octahedron, angles 85 to 93°]. C1 has 6 Mo at 2.15 Å. C2 has 6 Mo at 2.21 Å.", "DFT ends in this structure both from the starting structure and from a learned potential's guess.", "Formation energy: 0.149 eV per atom, from bcc Mo (space group Im-3m) and graphite (space group P6_3/mmc).", "Magnetism: no moments. No lower state came from starting with parallel spins.", "Band gap (MS2): none, so it is a metal. The density of states at the Fermi level, averaged over about 0.1 eV, is 0.66 per eV per atom."]}, "run_times": {"this_calculation": ["The learned potential PET-MAD, first guess at the structure, which DFT may not use (8 atoms): 12 s on 4 vCPUs (AMD EPYC).", "VASP, MS2 single point, 5 runs (8 atoms): from 82 s (363 k-points, light settings) to 3.2 min (676 k-points) on 4 vCPUs (AMD EPYC), summing to 11 min.", "The learned potential PET-OMat, finite-difference Hessian to precondition DFT's relaxation, 4 runs (8 atoms): 7 to 11 s each on 4 vCPUs (AMD EPYC), summing to 34 s.", "VASP, MS2 relaxation, 3 runs (8 atoms): from 2.5 min (98 k-points, 3 steps) to 8.8 min (300 k-points, 7 steps) on 4 vCPUs (AMD EPYC), summing to 16 min.", "VASP, MS2 relaxation (8 atoms, 676 k-points, 5 steps): 4.1 min on 16 vCPUs (AMD EPYC).", "VASP, MS2 single point with band energies (8 atoms, 676 k-points, bands at 124 k-points): 5.9 min on 4 vCPUs (AMD EPYC).", "Together these used 3.3 vCPU-hours."]}}